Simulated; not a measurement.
{"formula": "RaSr2Se3", "space_group": "P-3m1", "property": "relaxed structure and formation energy", "method": {"name": "r²SCAN+rVV10", "program": "dft", "known_error": "On compounds with a large volume per atom in our tests, it missed measured formation enthalpies by 0.06 eV per atom and volumes by 1.7% on average."}, "notes": ["A learned potential took the relaxation's first steps, and DFT finished it. No distortion of lower symmetry was looked for, except any that an order of spins or orbitals brings, so the crystal may be unstable against one.", "The values with spin–orbit coupling rest on a further run, with no atom moved. All the others leave it out.", "The hull is built from a list of measured and predicted phases of these elements, in the same method. Most of those were relaxed by a learned potential and then loosely by DFT, which in a few left the potential's cell as it was.", "A label such as Se1 counts that element's sites, in the structure's order.", "The formation energy is relative to bcc Ra, fcc Sr (ferromagnetic in r²SCAN+rVV10, unlike the real metal; the moments lower that metal by about 8 meV per Sr atom) and trigonal Se.", "Our list of phases has no other structure of this formula, so none was compared.", "Nearly all the compounds of Ra from which the hull is built are copies of like elements' compounds, so a missing competing phase is likelier than usual.", "Radium has no stable isotope, so this crystal is radioactive.", "The gap in r²SCAN+rVV10 is typically 20 to 30% too narrow, by our tests.", "With spin–orbit coupling a gap in r²SCAN+rVV10 is usually too narrow, so it needn't be nearer the real one than the gap without."], "values": {"formation_energy_eV_per_atom": -2.321, "energy_above_hull_meV_per_atom": 21, "cohesive_energy_eV_per_atom": 4.6, "band_gap_eV": 2.45, "gap_is_direct": false, "least_direct_gap_eV": 2.85, "density_g_per_cm3": 5.31, "volume_Å3_per_atom": 33.23, "magnetic_order": "none", "formation_energy_with_spin_orbit_eV_per_atom": -2.321, "band_gap_with_spin_orbit_eV": 2.33, "least_direct_gap_with_spin_orbit_eV": 2.7, "dimensions_of_bonding": 3, "is_polar": false, "nearest_neighbours_Å": {"Sr–Se": 3.15, "Ra–Se": 3.34}, "neighbours": {"Ra": "6 Se at 3.34 Å [RaSe₆ octahedron, angles 85 to 95°]", "Sr": "6 Se (3 at 3.15 and 3 at 3.16 Å) [SrSe₆ octahedron]", "Se1": "6 Sr at 3.16 Å", "Se2": "3 Sr at 3.15 Å and 3 Ra at 3.34 Å"}, "lowest_mixture_of_other_formulas": [{"formula": "SrSe", "space_group": "Fm-3m", "share_of_atoms": 0.667, "formation_energy_eV_per_atom": -2.388, "structure_is_from": "the Materials Project"}, {"formula": "RaSe", "space_group": "Fm-3m", "share_of_atoms": 0.333, "formation_energy_eV_per_atom": -2.251, "structure_is_by_analogy": true}], "energy_above_that_mixture_meV_per_atom": 21}, "structure": {"cell": {"a": 4.537, "c": 11.185}, "sites": [["Ra", "1a", 0, 0, 0], ["Sr", "2d", "1/3", "2/3", 0.3427], ["Se", "1b", 0, 0, 0.5], ["Se", "2d", "1/3", "2/3", 0.8143]], "relaxed_in": "r²SCAN+rVV10", "before_relaxation": {"source": "a guess, made by putting other elements into another crystal's structure, with its cell estimated from like compounds, by learned potentials and a fit to DFT's volumes", "space_group": "P-3m1", "cell": {"a": 4.562, "c": 11.176}, "sites": [["Ra", "1a", 0, 0, 0], ["Sr", "2d", "1/3", "2/3", 0.3423], ["Se", "1b", 0, 0, 0.5], ["Se", "2d", "1/3", "2/3", 0.8102]]}}, "notes_on_the_results": {"notes": ["Through its 6 Se, Ra shares edges with 6 Ra and 6 Sr, and corners with 6 Sr. Through its 6 Se, Sr shares edges with 3 Ra and 9 Sr, and corners with 3 Ra and 3 Sr (Sr–Se–Sr 180°).", "The relaxed crystal is itself among the listed phases, one built by analogy with a form of BaSr₂Se₃.", "No moments survive from a start with parallel spins.", "The band gap is indirect, from Γ to M. The least direct gap lies at M."]}, "run_times": {"relaxation_and_ground_state": ["The learned potential PET-MAD, first guess at the structure, which DFT may not use (6 atoms): 11 s on 4 vCPUs (Intel Xeon).", "r²SCAN+rVV10 single point, 3 runs (6 atoms): from 15 s (50 k-points, spin-polarised) to 20 s (36 k-points) on 4 vCPUs, summing to 53 s.", "r²SCAN+rVV10 relaxation (6 atoms, 50 k-points, 5 steps): 24 s on 4 vCPUs (AMD EPYC).", "r²SCAN+rVV10 single point with band energies, 2 runs (6 atoms, 50 k-points): 19 s (bands at 20 k-points) and 31 s (bands at 52 k-points) on 4 vCPUs (Intel Xeon).", "r²SCAN+rVV10+SOC single point with band energies (6 atoms, 36 k-points, bands at 9 k-points): 68 s on 4 vCPUs (Intel Xeon).", "r²SCAN+rVV10+SOC single point with band energies (6 atoms, 36 k-points, with a search for the band edges over many further k-points): 57 s on 16 vCPUs (AMD EPYC).", "Together these used 29 vCPU-minutes."]}}